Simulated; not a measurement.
{"material": "amorphous Hf₀.₇Y₀.₃O₁.₃₅N₀.₃₄ on GaN", "family": "amorphous insulators on GaN and silicon carbide", "design": {"channel": "GaN", "host": "Hf", "guest": "Y", "share": 0.3, "nitrogen": 0.2}, "what": "one cell of amorphous Hf₀.₇Y₀.₃O₁.₃₅N₀.₃₄", "formula": "Hf26Y11N13O49", "method": "Quenched from the melt with the learned potential PET-MAD, which also gave the vibrations, and relaxed with its cell in r²SCAN (our DFT code). The gap with vibrations is from one snapshot, so its difference from the gap at rest is noisy. A gap is at Γ. It passes over one filled level for every 20 anions, and up to as many empty ones that are spread over fewer than ten atoms. The optical permittivity is from r²SCAN in VASP.", "check_against_measurements": {"summary": "Barriers for holes were compared with 18 photoemission values from three groups, mostly of simple oxides on GaN. A change of insulator within one group's values was 0.63 eV off, against 1.03 eV for predicting no change, but among the metal oxides alone it was hardly better than predicting no change. Barriers for electrons failed the same check (1.6 eV off, no better than no change), and oxynitrides, the interface's own dipole and the other properties are unchecked.", "properties": {"barrier for holes": {"bar": "missed, with an error in a change of 0.63 eV, where 0.5 was allowed and predicting no change gives 1.03", "least_change_taken_as_resolved": "0.65 eV"}}, "failed": {"barrier for electrons": "an error in a change of 1.63 eV, against a bar of 0.50 and 1.60 for predicting no change"}}, "known_limit": "Against 12 measured cases on GaN and SiC, ten of this method's conduction edges were within about 0.8 eV, as often high as low. MgO's was about 3 eV too low, and that of an oxide of Al and Ti 1.5 eV too high. So a change in the barrier for electrons between insulators was no better than predicting none.", "caveats": ["By our own rule, a cell is partly crystallised if its cations' strongest Bragg peak is over half a perfect crystal's. Glassy ones have 0.15 to 0.4 of it, and some lie between.", "The hybrid's gaps of these glasses can miss those of real films by about 2 eV either way. Silica's is 9.9 eV against a measured 8.9 (Afanas'ev and Stesmans, 2000), and MgO's barriers on GaN are 2.3 eV for holes and 0.1 for electrons, against a measured 1.2 and 2.8 (Supardan and colleagues, 2019)."], "quench_ps": 13.8, "partly_crystallised": false, "density_g_cm3": 8.174, "optical_permittivity_zz": 4.538, "gap_ev": {"r2scan": 3.659, "hse06": 4.491, "dielectric_dependent_pbe0": 4.992, "dielectric_dependent_pbe0_with_vibrations": 4.769}, "cations": {"Hf": {"anions_around": 6.077, "median_bond_angstrom": 2.116}, "Y": {"anions_around": 6.636, "median_bond_angstrom": 2.319}}, "largest_force_left_ev_angstrom": 0.038, "structure_from_learned_potential": {"lattice_angstrom": [[11.048, 0.0, 0.0], [0.0, 11.048, 0.0], [0.0, 0.0, 11.048]], "sites_fractional": [["O", 0.2371, 0.9512, 0.1986], ["Hf", 0.6156, 0.2567, 0.457], ["Hf", 0.3748, 0.2961, 0.2592], ["Hf", 0.7091, 0.3966, 0.2195], ["O", 0.3636, 0.3898, 0.097], ["O", 0.536, 0.8019, 0.5703], ["O", 0.6494, 0.47, 0.7195], ["Hf", 0.785, 0.2379, 0.9892], ["Hf", 0.9408, 0.0443, 0.7283], ["Y", 0.2352, 0.3403, 0.9255], ["O", 0.8199, 0.7673, 0.205], ["N", 0.0663, 0.4805, 0.2668], ["Hf", 0.4842, 0.8333, 0.9256], ["Hf", 0.5013, 0.2826, 0.0013], ["O", 0.9428, 0.9046, 0.8649], ["O", 0.8142, 0.7647, 0.4491], ["O", 0.0172, 0.2307, 0.3347], ["O", 0.8748, 0.4601, 0.5514], ["Hf", 0.1276, 0.2799, 0.6439], ["N", 0.2938, 0.6505, 0.4943], ["Hf", 0.3519, 0.5991, 0.8327], ["Hf", 0.0043, 0.521, 0.8682], ["O", 0.9642, 0.1894, 0.617], ["O", 0.9885, 0.0049, 0.2308], ["N", 0.3635, 0.695, 0.9989], ["Y", 0.6077, 0.0686, 0.7447], ["O", 0.6166, 0.1822, 0.9001], ["Y", 0.6818, 0.9184, 0.4905], ["O", 0.2896, 0.3606, 0.687], ["Hf", 0.7045, 0.6606, 0.3226], ["N", 0.4482, 0.4206, 0.8803], ["O", 0.4622, 0.9295, 0.0805], ["Y", 0.9066, 0.6477, 0.585], ["O", 0.0602, 0.4258, 0.0148], ["O", 0.0456, 0.9385, 0.4592], ["N", 0.878, 0.2919, 0.1444], ["N", 0.3247, 0.9188, 0.463], ["Hf", 0.1771, 0.6153, 0.3451], ["O", 0.1443, 0.1932, 0.816], ["O", 0.4323, 0.1585, 0.6958], ["N", 0.5559, 0.3314, 0.2949], ["Y", 0.9487, 0.6182, 0.1467], ["Hf", 0.1167, 0.815, 0.8548], ["O", 0.3142, 0.178, 0.3826], ["O", 0.7845, 0.9755, 0.6666], ["O", 0.4297, 0.5378, 0.6615], ["Hf", 0.8625, 0.1333, 0.2575], ["O", 0.4643, 0.3472, 0.5216], ["O", 0.7537, 0.0931, 0.1098], ["Hf", 0.4196, 0.7704, 0.4151], ["O", 0.7513, 0.7028, 0.707], ["N", 0.5681, 0.0847, 0.4804], ["Y", 0.6601, 0.9204, 0.1505], ["N", 0.8266, 0.5199, 0.3037], ["O", 0.5829, 0.8139, 0.3176], ["O", 0.4569, 0.167, 0.1433], ["O", 0.0759, 0.7469, 0.2401], ["N", 0.3191, 0.7042, 0.2547], ["O", 0.6002, 0.5984, 0.4599], ["Hf", 0.3161, 0.4664, 0.5242], ["N", 0.6579, 0.3675, 0.0435], ["O", 0.7873, 0.2744, 0.3786], ["O", 0.6222, 0.5748, 0.1778], ["O", 0.0003, 0.6838, 0.7639], ["O", 0.4419, 0.9541, 0.7989], ["Hf", 0.4911, 0.3513, 0.7072], ["Hf", 0.318, 0.0653, 0.0822], ["Hf", 0.944, 0.8543, 0.335], ["Y", 0.6681, 0.5207, 0.9115], ["N", 0.6687, 0.8502, 0.953], ["Hf", 0.9462, 0.4011, 0.3958], ["Y", 0.1805, 0.8217, 0.5672], ["O", 0.2255, 0.1231, 0.6059], ["Hf", 0.2329, 0.7894, 0.1161], ["O", 0.1913, 0.5244, 0.8587], ["Hf", 0.0647, 0.3243, 0.1659], ["O", 0.091, 0.7187, 0.0089], ["Hf", 0.3867, 0.0836, 0.5151], ["O", 0.6517, 0.2504, 0.6476], ["O", 0.3523, 0.1675, 0.9263], ["Hf", 0.8094, 0.7831, 0.8619], ["N", 0.2074, 0.2078, 0.1477], ["O", 0.0219, 0.4037, 0.7378], ["O", 0.2526, 0.7446, 0.7553], ["O", 0.8559, 0.1592, 0.8354], ["O", 0.1347, 0.4067, 0.5043], ["O", 0.8364, 0.4056, 0.8829], ["Y", 0.1502, 0.0663, 0.3372], ["O", 0.7853, 0.982, 0.3348], ["O", 0.2332, 0.9388, 0.9481], ["O", 0.3194, 0.4603, 0.3349], ["Hf", 0.5862, 0.6388, 0.6381], ["Y", 0.8282, 0.3323, 0.6996], ["Hf", 0.2792, 0.0683, 0.7839], ["O", 0.1198, 0.9532, 0.7241], ["O", 0.0533, 0.6947, 0.4661], ["O", 0.5304, 0.6771, 0.8204], ["O", 0.8504, 0.6304, 0.9569], ["Y", 0.4269, 0.5687, 0.1534]]}, "structure_after_r2scan": {"lattice_angstrom": [[10.939, 0.249, -0.131], [0.249, 10.796, 0.231], [-0.131, 0.231, 11.341]], "sites_fractional": [["O", 0.2447, 0.9451, 0.1972], ["Hf", 0.6211, 0.2576, 0.4592], ["Hf", 0.3769, 0.2885, 0.2587], ["Hf", 0.709, 0.3968, 0.2168], ["O", 0.367, 0.389, 0.0984], ["O", 0.5317, 0.8059, 0.5681], ["O", 0.6476, 0.4601, 0.7267], ["Hf", 0.7897, 0.2416, 0.988], ["Hf", 0.9437, 0.047, 0.7312], ["Y", 0.233, 0.3401, 0.9441], ["O", 0.8148, 0.7706, 0.21], ["N", 0.0639, 0.4797, 0.2645], ["Hf", 0.4832, 0.8272, 0.9231], ["Hf", 0.5043, 0.2814, 0.0059], ["O", 0.949, 0.9102, 0.8703], ["O", 0.8135, 0.7529, 0.4523], ["O", 0.02, 0.2242, 0.3316], ["O", 0.856, 0.4517, 0.5381], ["Hf", 0.1237, 0.2983, 0.6498], ["N", 0.2945, 0.6549, 0.4892], ["Hf", 0.3524, 0.5915, 0.8343], ["Hf", 0.9997, 0.5304, 0.8707], ["O", 0.9649, 0.1998, 0.6236], ["O", 0.9924, 0.9962, 0.2337], ["N", 0.3646, 0.686, 0.9989], ["Y", 0.6157, 0.0555, 0.7647], ["O", 0.6151, 0.2007, 0.8876], ["Y", 0.6801, 0.9151, 0.4892], ["O", 0.2905, 0.3654, 0.6789], ["Hf", 0.705, 0.6591, 0.3292], ["N", 0.4373, 0.4113, 0.8779], ["O", 0.4704, 0.9196, 0.0746], ["Y", 0.9199, 0.627, 0.5912], ["O", 0.0569, 0.431, 0.0186], ["O", 0.0418, 0.9395, 0.4612], ["N", 0.8789, 0.2888, 0.1393], ["N", 0.3151, 0.9265, 0.4626], ["Hf", 0.1746, 0.6102, 0.343], ["O", 0.1437, 0.2122, 0.8186], ["O", 0.4385, 0.1551, 0.6995], ["N", 0.5542, 0.339, 0.2946], ["Y", 0.945, 0.6243, 0.1414], ["Hf", 0.1206, 0.8165, 0.8574], ["O", 0.3061, 0.1841, 0.3889], ["O", 0.7914, 0.9546, 0.6818], ["O", 0.4294, 0.5385, 0.6639], ["Hf", 0.8642, 0.1282, 0.2558], ["O", 0.4735, 0.3496, 0.5288], ["O", 0.7527, 0.0929, 0.1086], ["Hf", 0.4153, 0.7756, 0.4088], ["O", 0.7534, 0.6855, 0.7017], ["N", 0.5627, 0.0876, 0.4718], ["Y", 0.6631, 0.9201, 0.1471], ["N", 0.8272, 0.5146, 0.2976], ["O", 0.5817, 0.8216, 0.3201], ["O", 0.4643, 0.1563, 0.1486], ["O", 0.0735, 0.7456, 0.2356], ["N", 0.3196, 0.7003, 0.255], ["O", 0.5935, 0.6012, 0.4609], ["Hf", 0.3213, 0.4662, 0.524], ["N", 0.6563, 0.3728, 0.0429], ["O", 0.7884, 0.2677, 0.3706], ["O", 0.6255, 0.5846, 0.1801], ["O", 0.9977, 0.6999, 0.7627], ["O", 0.432, 0.9485, 0.7965], ["Hf", 0.4957, 0.3419, 0.7146], ["Hf", 0.3243, 0.0597, 0.0834], ["Hf", 0.9455, 0.8456, 0.3438], ["Y", 0.673, 0.5284, 0.9078], ["N", 0.6677, 0.8715, 0.9222], ["Hf", 0.9459, 0.3939, 0.3965], ["Y", 0.18, 0.8182, 0.5697], ["O", 0.2261, 0.1368, 0.6143], ["Hf", 0.2297, 0.7858, 0.1134], ["O", 0.1869, 0.5221, 0.8573], ["Hf", 0.0623, 0.3237, 0.1697], ["O", 0.0903, 0.7134, 0.0076], ["Hf", 0.385, 0.0869, 0.5216], ["O", 0.6614, 0.2362, 0.644], ["O", 0.3554, 0.1631, 0.9303], ["Hf", 0.8109, 0.7985, 0.8353], ["N", 0.2119, 0.2069, 0.1453], ["O", 0.0047, 0.441, 0.7209], ["O", 0.2507, 0.7434, 0.7531], ["O", 0.8536, 0.1574, 0.8353], ["O", 0.1266, 0.4213, 0.5019], ["O", 0.8418, 0.4049, 0.8857], ["Y", 0.1576, 0.0542, 0.3361], ["O", 0.787, 0.9808, 0.3394], ["O", 0.2337, 0.9346, 0.954], ["O", 0.317, 0.4539, 0.3375], ["Hf", 0.5836, 0.6361, 0.6357], ["Y", 0.822, 0.3365, 0.7029], ["Hf", 0.2795, 0.0757, 0.7859], ["O", 0.1228, 0.9631, 0.7289], ["O", 0.0484, 0.6951, 0.4599], ["O", 0.5306, 0.673, 0.8201], ["O", 0.8485, 0.6406, 0.9481], ["Y", 0.4326, 0.5614, 0.1643]]}, "run_times": ["r²SCAN and HSE06 on the channel's crystal in our DFT code (4 atoms): 11 s on 16 vCPUs (Intel Xeon).", "melt, quench and vibrations of the glass with PET-MAD, 6 runs (99 atoms): 637 to 1,018 s each on 4 vCPUs (Intel Xeon).", "r²SCAN relaxation of the glass in our DFT code, 6 runs (99 atoms): 242 to 584 s each on 16 vCPUs (Intel Xeon).", "levels of the glass in our DFT code, once with HSE06 and twice with dielectric-dependent PBE0, 6 runs (99 atoms): 622 to 1,097 s each on 16 vCPUs (Intel Xeon).", "melt and quench of the insulator on the channel with PET-MAD, 10 runs (283 atoms): 491 to 1,580 s each on 16 vCPUs (AMD EPYC, Intel Xeon).", "r²SCAN relaxation of the stack in our DFT code, 10 runs (373 atoms): 401 to 989 s each on 16 vCPUs (Intel Xeon)."]}